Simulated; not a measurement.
{"material": "amorphous Ta₇₇Ti₁₆Nb₇ oxide", "nominal_atomic_percent": {"Nb": 2.05, "O": 70.76, "Ta": 22.51, "Ti": 4.68}, "how_its_cells_were_made": "The learned potential PET-MAD-S 1.6 cooled 6 melts of about 98 atoms (starting temperature 3700 to 4400 K) at 80 to 97 K/ps, with its pressure corrected to DFT's, to 45% of their starting temperature, and then to 300 K in a few ps. VASP, in r²SCAN+rVV10 without spin, then relaxed each glass's atoms and volume at 0 K. Springs kept the hot anions from pairing. So fast a quench leaves more disorder than a real glass has, and the composition may really crystallise or unmix.", "cell": "Number 4 of 6. One cell's values scatter about the glass's.", "atoms_in_the_cell": {"Nb": 2, "O": 70, "Ta": 22, "Ti": 5}, "structure": {"method": "A learned potential's quench, last relaxed in r²SCAN+rVV10 by our DFT code.", "cubic_cell_side_angstrom": 11.133, "positions_angstrom": {"Nb": [[7.63, 4.53, 8.66], [7.05, 2.42, 1.43]], "O": [[5.12, 5.15, 1.97], [4.25, 9.0, 8.82], [3.47, 2.5, 9.92], [4.28, 1.87, 6.05], [0.16, 2.63, 3.38], [6.84, 1.73, 5.72], [8.88, 1.8, 1.47], [0.22, 2.95, 0.07], [4.97, 10.44, 1.94], [8.3, 6.64, 0.58], [5.57, 4.32, 4.58], [9.83, 4.21, 2.08], [10.46, 1.79, 7.18], [10.26, 7.85, 6.43], [10.77, 10.23, 7.44], [9.07, 4.36, 9.98], [9.03, 9.34, 11.08], [6.47, 9.54, 10.06], [4.61, 5.43, 10.88], [8.29, 8.81, 5.07], [6.29, 3.21, 9.54], [7.11, 0.97, 10.93], [9.23, 5.84, 4.75], [1.85, 7.54, 4.24], [10.78, 4.2, 6.25], [2.49, 9.77, 2.44], [6.42, 6.78, 5.2], [3.74, 6.47, 8.08], [7.76, 10.5, 8.19], [4.0, 6.29, 5.46], [9.07, 0.2, 5.62], [2.49, 3.71, 0.94], [2.03, 5.39, 10.34], [5.0, 10.45, 6.61], [6.82, 5.85, 9.85], [2.18, 3.96, 5.64], [2.46, 9.53, 6.06], [0.96, 10.7, 10.12], [10.71, 6.34, 0.49], [1.68, 1.39, 6.22], [1.37, 6.28, 6.61], [1.94, 4.19, 8.26], [2.9, 7.25, 1.11], [11.02, 6.02, 8.6], [8.61, 5.73, 7.52], [4.55, 7.9, 3.23], [5.23, 0.42, 8.97], [3.13, 11.09, 4.32], [3.08, 9.72, 0.03], [4.25, 2.1, 3.41], [5.61, 7.79, 0.71], [6.06, 4.93, 7.4], [6.89, 6.5, 2.8], [6.74, 2.26, 3.15], [3.22, 5.44, 3.22], [9.27, 7.89, 2.76], [11.1, 0.35, 1.58], [1.06, 2.13, 8.86], [7.36, 4.24, 0.97], [9.62, 0.62, 9.65], [9.0, 3.08, 4.71], [0.57, 5.33, 3.95], [0.36, 8.89, 1.15], [8.18, 2.98, 7.7], [2.41, 0.95, 1.27], [1.62, 8.06, 9.03], [6.26, 7.99, 7.53], [0.04, 9.8, 4.45], [2.54, 11.09, 8.12], [5.18, 1.97, 0.93]], "Ta": [[5.12, 6.01, 3.78], [4.17, 8.65, 1.56], [3.32, 0.27, 6.31], [5.27, 6.49, 6.93], [3.31, 5.39, 1.12], [11.09, 0.54, 8.61], [6.33, 6.02, 0.54], [9.87, 7.97, 1.01], [10.69, 2.17, 1.67], [8.63, 2.0, 6.13], [5.24, 1.86, 10.1], [9.89, 9.66, 5.8], [7.98, 10.61, 10.13], [1.86, 3.44, 10.21], [2.61, 9.61, 9.32], [10.35, 6.03, 6.88], [1.07, 3.02, 6.89], [5.92, 9.78, 8.13], [8.09, 7.16, 4.17], [1.89, 6.23, 8.48], [1.88, 9.31, 4.32], [3.71, 0.58, 2.52]], "Ti": [[5.47, 2.53, 4.76], [9.35, 5.09, 0.46], [10.33, 4.19, 3.89], [2.14, 5.63, 4.83], [1.31, 10.45, 0.86]]}}, "density": {"method": "The volume that VASP's r²SCAN+rVV10 gave after the learned potential's quench.", "known_error": "It was 4% from the measured density (root mean square) in 45 oxide glasses and dense films.", "g_per_cm3": 6.65}, "thermal_conductivity": {"method": "Calculated by the harmonic theory of Allen and Feldman, in r²SCAN+rVV10 without spin, by our plane-wave PAW DFT code. That relaxed the cell's atoms again at its volume, to 0.003 eV/Å, and found its force constants by perturbation theory, at 500 eV and Γ. They were interpolated to 4×4×4 wavevectors, with the long-ranged forces of the Born charges. A mode's diffusivity sums its couplings to the others by the heat flux, and we gave that sum's delta function a Gaussian's standard deviation of 1.1 meV, which is four spacings of the lower half of the modes. The modes have Bose–Einstein statistics, and the structure is frozen at every temperature. Anharmonicity, the long free paths of sound waves, any electrons' heat and a film's interfaces are left out.", "known_error": "It usually reads low, and it failed its check on films. For about 55 bulk oxide glasses at room temperature, it gave a median 0.8 of the measured value, and 0.65 to 1.1 for eight in ten. About a quarter of those were measured as diffusivities, which we multiplied by our own heat capacities. For 19 oxide and nitride films the median was 0.8 too, but that range was 0.5 to 1.6, and it predicted the changes between one laboratory's films no better than assuming none. In–Zn and In–Ga–Zn oxides read 0.45 to 0.75, and no oxide of Hf or Zr could be checked. Other temperatures are nearly unchecked, and the cold values can be much lower still, as Si₃N₄'s was at 100 K.", "cautions": ["Some of these results are doubtful; see the notes after them."], "at_300_k_w_per_m_k": 0.691, "along_x_y_and_z_at_300_k_w_per_m_k": [0.688, 0.73, 0.657], "by_temperature_w_per_m_k": {"100 K": 0.356, "150 K": 0.481, "200 K": 0.572, "250 K": 0.64, "300 K": 0.691, "400 K": 0.759, "500 K": 0.799, "600 K": 0.824}, "notes_on_the_results": {"cautions": ["In this cell, some interpolated modes away from Γ are imaginary, and are left out."]}}, "dielectric_response": {"method": "Perturbation theory in r²SCAN+rVV10 by our DFT code, on a shifted 2×2×2 mesh, with the ions' part from the harmonic modes at Γ. One soft mode can dominate that part in a cell.", "known_error": "These weren't themselves checked against measurements. In 356 oxide cells both constants were a median 2% above those of a method in VASP, whose static constant erred by about 25% against measured oxides. That one was 1.6 to 1.8 times too high for five of nine films with much La or Zr, and only 0.4 to 0.6 of the four highest measured constants, those of Nb₂O₅, SrTa₂O₆, LaLuO₃ and a bismuth borate.", "electronic_dielectric_constant": 4.39, "static_dielectric_constant": 19.7, "mean_born_charges_e": {"Nb": 6.64, "O": -2.51, "Ta": 6.12, "Ti": 5.62}}, "run_times": ["r²SCAN+rVV10 relaxation, perturbation theory with a field and Allen–Feldman sums in our DFT code (99 atoms): 564 s on 16 vCPUs (AMD EPYC)."]}